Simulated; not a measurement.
{"material": "amorphous Hf₅₅Si₄₅ oxide", "family": "amorphous high-κ oxides", "design": {"base": "Hf", "second": "Si", "second_percent": 45, "third": null, "third_percent": 0, "fourth": null, "fourth_percent": 0, "nitrogen": 0}, "nominal_atomic_percent": {"Hf": 18.33, "O": 66.67, "Si": 15.0}, "method": "One cell of this glass, which learned potentials quenched from the melt and DFT then relaxed. One cell's values scatter about the glass's. Springs kept the hot anions from pairing. So fast a quench leaves more disorder than a real glass has, and the composition may really crystallise or unmix. VASP then calculated the cells in r²SCAN+rVV10 at one k-point, without spin. A cell counts as relaxed if no force is over 0.15 eV/Å. A learned potential proposes how the ions follow a strain or a field, and directions in which it slides are pinned. That can leave one cell's modulus a fifth too high. The moduli are Voigt's averages, an upper bound. Neighbours are counted within 1.32 times the cation's usual distance to its three nearest anions, and their means are over the cations. The mean bond length averages each kind of bond's median. The formation energy is from the elements' crystals and molecules, whose runs had their own cutoff and k-meshes, with no correction. The electrons' responses are plain r²SCAN's. The spectrum is of independent electrons on a finer mesh, with the empty bands raised by HSE06's shift. Tauc's line is fitted where α is 30,000 to 200,000 per cm, and no gap is given where it ends well below the cells' lowest transitions. The index is at 633 nm, from ε∞ in a finite field, with that spectrum's dispersion.", "check_against_measurements": {"summary": "Against measurements on dense films and bulk glasses of oxides and oxynitrides, this method's mean error, and its root-mean-square error in a change, were: density 1% low and 5% (45 cases); Young's modulus 18% low and 21% (29 cases); index 1% high and 3% (34 cases); dielectric constant κ 3% low and 37% (76 cases); Tauc gap 13% low and 23% (31 cases, and 1 with no value). Over amorphous materials of all sorts, they were 1% high and 2% for 50 bond lengths, and 1% high and 13% for 53 coordination numbers. No formation energy or thermal conductivity was compared.", "properties": {"density": {"bar": "met", "least_change_taken_as_resolved": "12%"}, "Young's modulus": {"bar": "missed, with an error in a change of 21% (23% among films), against a bar of 11% and 64% for predicting no change", "least_change_taken_as_resolved": "26%"}, "refractive index": {"bar": "missed, with an error in a change of 4.1% among films, against a bar of 3.5% and 19% for predicting no change", "least_change_taken_as_resolved": "7%"}, "dielectric constant κ": {"bar": "missed, with an error in a change of 37% (45% among films), against a bar of 15% and 90% for predicting no change", "least_change_taken_as_resolved": "57%"}, "Tauc gap": {"bar": "missed, with an error in a change of 23%, against a bar of 9% and 39% for predicting no change", "least_change_taken_as_resolved": "26%"}, "mean bond length": {"bar": "missed, with an error in a change of 2.7% among films, against a bar of 2% and 22% for predicting no change", "least_change_taken_as_resolved": "4%"}, "mean coordination number": {"bar": "missed, with an error in a change of 13% (15% among films), against a bar of 10% and 69% for predicting no change", "least_change_taken_as_resolved": "17%"}}}, "atoms_in_the_cell": {"Hf": 18, "O": 66, "Si": 15}, "density_g_per_cm3": 5.825, "youngs_modulus_gpa": 101.417, "mean_coordination": 5.091, "mean_bond_length_angstrom": 1.937, "formation_energy_ev_per_atom": -3.318, "static_dielectric_constant": 9.849, "refractive_index": 1.793, "tauc_gap_ev": 5.856, "bulk_modulus_gpa": 77.476, "shear_modulus_gpa": 39.559, "electronic_dielectric_constant": 3.144, "hse06_gap_between_levels_at_gamma_ev": 5.785, "failures": [], "structure_from_the_learned_potential": {"cubic_cell_side_angstrom": 11.039, "positions_angstrom": {"Hf": [[8.778, 0.601, 1.776], [1.313, 6.566, 8.701], [4.699, 2.644, 2.889], [8.209, 5.798, 3.986], [7.293, 2.155, 4.972], [6.444, 2.132, 8.341], [0.949, 9.637, 4.293], [6.158, 9.765, 10.186], [5.612, 4.747, 6.4], [10.171, 3.163, 4.221], [6.004, 7.605, 4.925], [10.129, 1.929, 10.184], [1.154, 2.441, 1.455], [5.815, 10.719, 2.26], [0.872, 10.152, 7.893], [5.338, 6.057, 1.477], [2.513, 6.939, 5.945], [3.59, 0.425, 10.324]], "O": [[10.139, 9.65, 3.606], [6.367, 3.089, 10.06], [7.779, 10.216, 8.213], [10.74, 0.962, 8.184], [3.578, 4.959, 1.013], [8.188, 3.846, 4.296], [2.339, 0.62, 0.904], [5.969, 3.963, 1.619], [6.634, 0.756, 6.509], [2.824, 2.81, 2.519], [7.712, 10.2, 3.101], [8.326, 6.095, 10.346], [6.294, 6.296, 3.231], [4.472, 6.415, 5.53], [4.659, 10.062, 0.469], [8.854, 5.746, 2.141], [0.55, 7.704, 5.027], [2.108, 2.908, 7.609], [7.043, 6.029, 5.69], [9.429, 7.865, 0.953], [8.132, 7.921, 4.317], [9.249, 0.004, 10.344], [1.282, 0.427, 3.284], [6.605, 7.534, 0.688], [11.007, 3.528, 2.533], [10.31, 9.242, 8.667], [0.97, 10.508, 5.975], [1.935, 5.735, 4.434], [8.488, 1.958, 8.482], [6.307, 1.3, 3.427], [10.728, 5.603, 0.349], [1.4, 8.164, 7.508], [9.368, 3.731, 10.155], [8.539, 10.149, 5.664], [1.398, 5.344, 6.993], [0.261, 6.857, 2.598], [4.621, 6.302, 10.303], [5.499, 0.403, 9.282], [3.883, 7.171, 2.282], [10.562, 3.457, 7.608], [6.979, 3.309, 6.755], [5.396, 3.408, 4.666], [4.652, 3.39, 7.8], [5.323, 8.418, 9.019], [7.937, 2.165, 0.908], [4.006, 0.514, 3.02], [2.712, 4.703, 9.393], [2.536, 9.466, 2.455], [7.153, 10.614, 0.77], [3.414, 6.829, 7.944], [9.011, 1.563, 3.495], [0.756, 3.192, 5.369], [2.971, 8.495, 4.638], [10.512, 5.935, 8.888], [5.83, 5.916, 8.007], [8.057, 8.723, 10.036], [9.258, 1.939, 5.903], [5.313, 1.626, 1.06], [5.186, 9.052, 3.4], [2.042, 6.802, 10.535], [6.234, 9.098, 6.227], [3.527, 2.293, 9.835], [10.536, 1.207, 1.079], [10.227, 5.409, 4.543], [2.366, 10.626, 9.079], [0.851, 2.723, 10.582]], "Si": [[3.145, 5.64, 10.699], [10.144, 6.495, 1.541], [9.004, 9.87, 9.289], [0.947, 3.753, 6.845], [6.454, 2.737, 0.579], [3.661, 8.475, 3.141], [9.738, 2.05, 7.42], [2.579, 0.09, 2.411], [3.252, 3.319, 8.66], [9.728, 5.27, 10.127], [8.655, 9.455, 4.187], [4.839, 6.912, 8.75], [0.476, 6.33, 4.125], [8.098, 7.484, 0.081], [7.247, 10.28, 6.651]]}}, "structure_relaxed_by_dft": {"cubic_cell_side_angstrom": 11.017, "positions_angstrom": {"Hf": [[8.768, 0.57, 1.777], [1.302, 6.564, 8.697], [4.689, 2.629, 2.882], [8.2, 5.782, 3.995], [7.289, 2.14, 4.952], [6.419, 2.136, 8.308], [0.959, 9.628, 4.273], [6.162, 9.754, 10.159], [5.604, 4.733, 6.377], [10.156, 3.15, 4.208], [5.985, 7.587, 4.902], [10.068, 1.93, 10.173], [1.146, 2.445, 1.427], [5.802, 10.687, 2.254], [0.886, 10.135, 7.868], [5.328, 6.04, 1.477], [2.509, 6.936, 5.956], [3.599, 0.435, 10.31]], "O": [[10.12, 9.637, 3.578], [6.356, 3.085, 10.03], [7.776, 10.182, 8.195], [10.717, 0.936, 8.165], [3.561, 4.939, 1.03], [8.179, 3.831, 4.293], [2.328, 0.623, 0.892], [5.972, 3.951, 1.611], [6.619, 0.752, 6.501], [2.812, 2.775, 2.506], [7.684, 10.166, 3.098], [8.291, 6.094, 10.326], [6.284, 6.28, 3.224], [4.461, 6.401, 5.523], [4.657, 10.043, 0.471], [8.837, 5.731, 2.141], [0.541, 7.698, 5.011], [2.103, 2.902, 7.606], [7.023, 6.011, 5.674], [9.418, 7.852, 0.957], [8.116, 7.9, 4.326], [9.233, 11.006, 10.331], [1.262, 0.457, 3.278], [6.584, 7.532, 0.711], [10.977, 3.53, 2.516], [10.318, 9.2, 8.668], [0.99, 10.499, 5.956], [1.948, 5.734, 4.437], [8.465, 1.933, 8.463], [6.305, 1.298, 3.396], [10.699, 5.584, 0.33], [1.414, 8.156, 7.476], [9.306, 3.731, 10.117], [8.531, 10.14, 5.651], [1.399, 5.336, 6.991], [0.28, 6.826, 2.584], [4.608, 6.293, 10.302], [5.487, 0.413, 9.256], [3.86, 7.156, 2.273], [10.538, 3.439, 7.596], [6.972, 3.303, 6.732], [5.387, 3.397, 4.652], [4.636, 3.388, 7.791], [5.334, 8.398, 9.002], [7.947, 2.144, 0.88], [4.001, 0.513, 3.017], [2.692, 4.716, 9.386], [2.513, 9.468, 2.459], [7.153, 10.588, 0.768], [3.41, 6.814, 7.943], [8.978, 1.555, 3.491], [0.766, 3.192, 5.354], [2.954, 8.491, 4.635], [10.475, 5.928, 8.85], [5.826, 5.886, 8.002], [8.043, 8.704, 10.022], [9.242, 1.924, 5.887], [5.309, 1.615, 1.046], [5.162, 9.03, 3.397], [2.027, 6.811, 10.533], [6.218, 9.081, 6.207], [3.515, 2.313, 9.852], [10.523, 1.202, 1.079], [10.214, 5.393, 4.538], [2.382, 10.618, 9.049], [0.821, 2.731, 10.532]], "Si": [[3.123, 5.643, 10.704], [10.13, 6.472, 1.534], [9.002, 9.832, 9.272], [0.948, 3.746, 6.837], [6.457, 2.727, 0.57], [3.634, 8.46, 3.133], [9.718, 2.029, 7.406], [2.563, 0.122, 2.408], [3.238, 3.323, 8.663], [9.687, 5.262, 10.088], [8.643, 9.433, 4.178], [4.841, 6.89, 8.743], [0.486, 6.317, 4.119], [8.075, 7.476, 0.098], [7.234, 10.256, 6.638]]}}, "run_times": ["melt and quench on the learned potential PET-MAD-S 1.6 (with VASP's single points, to correct its pressure), 6 runs (99 to 102 atoms): 4,412 to 6,954 s each on 4 vCPUs (AMD EPYC, Intel Xeon).", "r²SCAN+rVV10 relaxation in VASP, 6 runs (99 to 102 atoms): 253 to 1,732 s each on 16 vCPUs (AMD EPYC, Intel Xeon).", "r²SCAN response to a field in VASP, 4 runs (99 to 102 atoms): 686 to 1,959 s each on 16 vCPUs (AMD EPYC, Intel Xeon).", "r²SCAN+rVV10 force constants in VASP, 4 runs (99 to 102 atoms): 441 to 911 s each on 16 vCPUs (AMD EPYC, Intel Xeon).", "r²SCAN+rVV10 elastic constants in VASP, 6 runs (99 to 102 atoms): 911 to 1,372 s each on 16 vCPUs (AMD EPYC, Intel Xeon).", "HSE06 levels in VASP, 4 runs (99 to 102 atoms): 198 to 270 s each on 16 vCPUs (AMD EPYC, Intel Xeon).", "r²SCAN optical spectrum in VASP, 4 runs (99 to 102 atoms): 440 to 995 s each on 16 vCPUs (AMD EPYC)."]}